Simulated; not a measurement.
{"formula": "YMn6Ge6", "space_group": "Immm", "property": "orbital make-up of the electronic states", "method": {"name": "r²SCAN, with Löwdin's projections of the states", "program": "our DFT code", "known_error": "In our tests on 61 crystals, our DFT code and VASP agreed within 0.05 eV on a centre and 1 point on a share nine times in ten, but another choice of orbitals often changes a share by 10 to 60% of itself, and typically moves a centre by 0.1 eV, or by 0.3 for an early metal's d and 0.7 for a metal's p."}, "notes": ["Our DFT code projects the states on free atoms' orbitals, made orthogonal by Löwdin's method, and our own script averages over energy, so counts and shares are approximate.", "A shell's centre is the mean energy of the middle 80% of its filled states, over all its element's atoms, and its marks are the means around their 10% and 90% points. Its count includes its share of the bonds, so a formally empty shell has one too.", "Energies are from the Fermi level, and states are counted down to −12 eV, or −17 for Y 4d, Ge 4s and Ge 4p. A shell may have gaps between its marks, so its centre is a mean and needn't be a level. Weight in a distant band can pull a mark far out, and the centre too.", "Densities of states are of both spins, and are converged to about 5%, except beside narrow peaks and in dips. Those at the Fermi level are averaged over about 0.1 eV, so beside a steep edge they take in its tail.", "The rest of the states lies in shells that aren't named, such as most elements' outer s, or in no orbital, as between the atoms. Most metals' empty p shells aren't projected on, so their neighbours' counts and shares take in part of that weight.", "The d shell of Y is wide enough to take in part of the neighbours' states, so its weight in the filled states and at the Fermi level can be too high.", "The remaining notes are on the crystal's structure and ground state.", "r²SCAN can give a metal moments that are too large, or that the real one lacks, and can choose the wrong order."], "caution": "The crystal's structure or ground state is in some doubt; see the notes after the results.", "values": {"filled_shells": {"Y 4d": {"electrons_per_atom": 2.4, "centre_eV": -3.23, "lower_mark_eV": -8.9, "upper_mark_eV": -0.6}, "Mn 3d": {"electrons_per_atom": 5.9, "centre_eV": -2.13, "lower_mark_eV": -4.3, "upper_mark_eV": -0.7}, "Ge 4s": {"electrons_per_atom": 1.4, "centre_eV": -9.02, "lower_mark_eV": -11.5, "upper_mark_eV": -4.4}, "Ge 4p": {"electrons_per_atom": 2.9, "centre_eV": -3.59, "lower_mark_eV": -7.4, "upper_mark_eV": -1.1}}, "states_at_the_fermi_level_per_eV_per_atom": 0.38, "mean_states_per_eV_per_atom_in_ranges_from_the_fermi_level": {"−1.5 to 0 eV": 0.87, "−0.3 to 0 eV": 0.43, "0 to 0.3 eV": 0.41, "0 to 1.5 eV": 0.49}, "shares_at_the_fermi_level_percent": {"Mn 3d": 70, "Ge 4p": 16, "Y 4d": 7, "Ge 4s": 1, "the rest": 5}, "states_at_the_fermi_level_per_eV_per_atom_of_its_element": {"Y 4d": 0.34, "Mn 3d": 0.57, "Ge 4s": 0.011, "Ge 4p": 0.13}}, "structure": {"cell": {"a": 5.201, "b": 8.142, "c": 8.97}, "sites": [["Y", "2a", 0, 0, 0], ["Mn", "4h", 0, 0.2465, 0.5], ["Mn", "8k", 0.25, 0.25, 0.25], ["Ge", "4g", 0, 0.3465, 0], ["Ge", "4i", 0, 0, 0.3346], ["Ge", "4j", 0.5, 0, 0.1644]], "relaxed_in": "r²SCAN", "starting_structure": "a calculated one from the Alexandria database"}, "ground_state": {"method": "r²SCAN", "program": "our DFT code", "energy_above_hull_meV_per_atom": 49, "magnetic_order": "antiferromagnetic", "kind_of_order_is_decided_in_this_method": false}, "notes_on_the_results": {"notes": ["Within 1.5 eV of the Fermi level the density of states, per eV and atom and averaged over about 0.1 eV, is highest (1.46) at −1.45 eV. Within 1.5 eV of the Fermi level it is lowest (0.38) at +0.05 eV.", "The remaining notes are on the crystal's structure and ground state.", "Another structure of this formula, one from the Materials Project in space group P6/mmm, lies 13 meV per atom below the crystal.", "The magnetic order is undecided, since the lowest states are too close to rank with confidence."]}, "run_times": {"this_property": ["Our DFT code, r²SCAN single point with density of states (52 atoms, 84 k-points, 416-point k-mesh for the density of states, spin-polarised): 12 min on 16 vCPUs (Intel Xeon)."]}}